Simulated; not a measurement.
{"formula": "LaRu2As2", "space_group": "I4/mmm", "property": "electron–phonon coupling and superconductivity", "method": {"name": "Harmonic phonons and their coupling to the electrons by linear response in r²SCAN, without spin–orbit coupling, and then the isotropic Eliashberg equations, with an assumed μ* of 0.13, the conventional value (arXiv:cond-mat/9604124), which we take at the phonons' root mean square energy", "program": "dft", "known_error": "In our tests on 39 superconductors it gave 0.3 to 5.5 times the measured transition temperature, and typically 1.3 times, on 20 its λ was typically 1.5 times the value inferred from experiment, and a few metals that hardly superconduct, or don't, got transitions of up to 12 K."}, "notes": ["The mesh of phonons stands for a supercell 12 Å wide. The electrons' smearing of 0.4 eV, with which the phonons were calculated, can hide a weak charge-density wave. For the sums over the Fermi surface, the phonons and their coupling were interpolated onto a much denser mesh.", "Our own script gets the gap at 0 K, which is Δ and not 2Δ, from the isotropic transition by Mitrović's fit, the coherence length from that gap, and the penetration depth from λ and the plasma energy, as means over directions for a crystal without defects."], "caution": "Some of these results are doubtful; see the notes after them.", "structure": {"cell": {"a": 4.175, "c": 10.941}, "sites": [["La", "2a", 0, 0, 0], ["Ru", "4d", 0, 0.5, 0.25], ["As", "4e", 0, 0, 0.362]], "relaxed_in": "r²SCAN", "starting_structure": "a calculated one from the Materials Project"}, "values": {"electron_phonon_coupling_lambda": 1.43, "lambda_by_the_element_that_moves": {"La": 0.16, "Ru": 0.8, "As": 0.47}, "three_lowest_branches_share_of_lambda_percent": 81, "most_strongly_coupled_share_of_the_zone_that_gives_half_of_lambda_percent": 30, "superconducting_temperature_K": 6.2, "superconducting_temperature_at_other_mu_star_K": {"0.10": 7.1, "0.16": 5.3}, "superconducting_temperature_anisotropic_K": 6.8, "superconducting_temperature_by_mcmillans_formula_K": 6.1, "superconducting_temperature_by_allen_and_dynes_formula_K": 6.8, "superconducting_gap_meV": 1.1, "gap_spread_percent": 80, "london_penetration_depth_nm": 73, "coherence_length_nm": 40, "sommerfeld_coefficient_with_phonon_enhancement_mJ_per_K2_per_mol_of_formula_units": 13, "states_of_both_spins_at_fermi_level_per_eV_per_atom": 0.47, "plasma_energy_eV": 4.2, "root_mean_square_fermi_speed_1e6_m_per_s": 0.53, "coupling_weighted_logarithmic_mean_phonon_energy_meV": 5.3, "coupling_weighted_root_mean_square_phonon_energy_meV": 10, "lambda_times_mean_square_phonon_energy_meV2": 150, "phonon_energy_below_which_half_of_lambda_lies_meV": 4.3, "highest_phonon_energy_meV": 35}, "measured": ["The measured superconducting critical temperature is 7 K, the onset of the transition, by magnetic susceptibility, on a polycrystal (Guo et al., arXiv:1604.07958, 2016)."], "ground_state": {"method": "r²SCAN", "program": "dft", "energy_above_hull_meV_per_atom": 8, "magnetic_order": "none"}, "notes_on_the_results": {"notes": ["The anisotropic transition temperature is from equations that let the gap vary over the Fermi surface, and follow the density of states away from the Fermi level. At a quarter of that temperature, the middle 90% of the states at the Fermi level have gaps of 0.73 to 1.66 meV, a spread of 80% of their mean.", "With an eighth of the points on the mesh for the Fermi surface, λ comes out within 1%, and the transition within 0.1 K. The full mesh's density of states is within 3% of the converged one. The phonons' own mesh wasn't refined. At q = (0.5, 0, 0.5) in the reciprocal axes of the cell that is given, where a distortion would double the primitive cell, the phonons are merely interpolated, so an instability there could be missed. Correcting the interpolated phonons on a finer mesh of k-points moves λ by an estimated 17%, so it is rougher than usual.", "Its λ is over 1.3, and one so large is often overstated. In our test, three compounds with one got about two to four times the λ that measurements give."]}, "run_times": {"this_property": ["r²SCAN single point, 2 runs (5 atoms): 5 s (128 k-points) and 9 s (864 k-points) on 4 vCPUs (AMD EPYC).", "r²SCAN relaxation (5 atoms, 400 k-points, 3 steps): 9 s on 4 vCPUs (AMD EPYC).", "r²SCAN DFPT electron–phonon coupling with its ground state, Boltzmann resistivity and Eliashberg equations (5 atoms, 432 k-points, 16-point q-mesh, 8,192-point fine k- and q-mesh): 37 min on 16 vCPUs (AMD EPYC).", "Together these used 9.8 vCPU-hours."]}}